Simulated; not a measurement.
{"formula": "NbVCo", "space_group": "Imma", "property": "orbital make-up of the electronic states", "method": {"name": "r²SCAN, with Löwdin's projections of the states", "program": "our DFT code", "known_error": "In our tests on 61 crystals, our DFT code and VASP agreed within 0.05 eV on a centre and 1 point on a share nine times in ten, but another choice of orbitals often changes a share by 10 to 60% of itself, and typically moves a centre by 0.1 eV, or by 0.3 for an early metal's d and 0.7 for a metal's p."}, "notes": ["Our DFT code projects the states on free atoms' orbitals, made orthogonal by Löwdin's method, and our own script averages over energy, so counts and shares are approximate.", "A shell's centre is the mean energy of the middle 80% of its filled states, over all its element's atoms, and its marks are the means around their 10% and 90% points. Its count includes its share of the bonds, so a formally empty shell has one too.", "Energies are from the Fermi level, and states are counted down to −12 eV, or −17 for Nb 4d and V 3d. A shell may have gaps between its marks, so its centre is a mean and needn't be a level. Weight in a distant band can pull a mark far out, and the centre too.", "Densities of states are of both spins, and are converged to about 5%, except beside narrow peaks and in dips. Those at the Fermi level are averaged over about 0.1 eV, so beside a steep edge they take in its tail.", "The rest of the states lies in shells that aren't named, such as most elements' outer s, or in no orbital, as between the atoms. Most metals' empty p shells aren't projected on, so their neighbours' counts and shares take in part of that weight.", "The remaining notes are on the crystal's structure and ground state.", "r²SCAN puts the magnetic metals Cr, Fe and Co too low in energy beside many of their compounds, so one that has been made can seem unstable, most of all where that element is among its competing phases.", "r²SCAN can give a metal moments that are too large, or that the real one lacks, and can choose the wrong order."], "structure": {"cell": {"a": 4.818, "b": 5.018, "c": 6.834}, "sites": [["Nb", "4e", 0, 0.25, 0.6229], ["V", "4c", 0.25, 0.25, 0.25], ["Co", "4a", 0, 0, 0]], "relaxed_in": "r²SCAN", "starting_structure": "a calculated one from the Alexandria database"}, "values": {"filled_shells": {"Nb 4d": {"electrons_per_atom": 4.3, "centre_eV": -2.17, "lower_mark_eV": -4.2, "upper_mark_eV": -0.4}, "V 3d": {"electrons_per_atom": 4.0, "centre_eV": -1.98, "lower_mark_eV": -4.0, "upper_mark_eV": -0.4}, "Co 3d": {"electrons_per_atom": 7.8, "centre_eV": -2.36, "lower_mark_eV": -3.8, "upper_mark_eV": -0.8}}, "states_at_the_fermi_level_per_eV_per_atom": 0.96, "mean_states_per_eV_per_atom_in_ranges_from_the_fermi_level": {"−1.5 to 0 eV": 1.12, "−0.3 to 0 eV": 1.02, "0 to 0.3 eV": 1.24, "0 to 1.5 eV": 1.13}, "shares_at_the_fermi_level_percent": {"Nb 4d": 35, "V 3d": 33, "Co 3d": 25, "the rest": 8}, "states_at_the_fermi_level_per_eV_per_atom_of_its_element": {"Nb 4d": 1.0, "V 3d": 0.94, "Co 3d": 0.71}}, "ground_state": {"method": "r²SCAN", "program": "our DFT code", "energy_above_hull_meV_per_atom": 20, "magnetic_order": "antiferromagnetic"}, "notes_on_the_results": {"notes": ["Within 1.5 eV of the Fermi level the density of states, per eV and atom and averaged over about 0.1 eV, is highest (1.35) at the lower end of that range. Within 1.5 eV of the Fermi level it is lowest (0.68) at +0.60 eV."]}, "run_times": {"this_property": ["Our DFT code, r²SCAN single point with density of states (6 atoms, 9×9×9 k-mesh, 17×17×17 k-mesh for the density of states, spin-polarised): 89 s on 16 vCPUs (AMD EPYC)."]}}